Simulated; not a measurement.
{"formula": "Ba4MnP4", "space_group": "P4_2/nmc", "property": "relaxed structure and formation energy", "method": {"name": "r²SCAN+rVV10", "program": "dft"}, "notes": ["A learned potential took the relaxation's first steps, and DFT finished it. No distortion of lower symmetry was looked for, except any that an order of spins or orbitals brings, so the crystal may be unstable against one.", "The hull is built from a list of measured and predicted phases of these elements, in the same method. Most of those were relaxed by a learned potential and then loosely by DFT, which in a few left the potential's cell as it was.", "In our tests the cohesive energies of 22 transition metals missed by 0.4 eV per atom on average, and a compound carries its elements' errors in proportion.", "The states at the Fermi level are averaged over about 0.1 eV.", "Our list of phases has no other structure of this formula, so none was compared.", "r²SCAN+rVV10 can give a metal moments that are too large, or that the real one lacks, and can choose the wrong order."], "structure": {"origin_choice": 2, "cell": {"a": 9.157, "c": 6.666}, "sites": [["Ba", "8g", 0.25, 0.0219, 0.5752], ["Mn", "2a", 0.75, 0.25, 0.75], ["P", "8g", 0.25, 0.5343, 0.0641]], "relaxed_in": "r²SCAN+rVV10", "before_relaxation": {"source": "a calculated one from the Alexandria database", "space_group": "P4_2/nmc", "origin_choice": 2, "cell": {"a": 9.209, "c": 6.713}, "sites": [["Ba", "8g", 0.25, 0.0223, 0.5747], ["Mn", "2a", 0.75, 0.25, 0.75], ["P", "8g", 0.25, 0.5385, 0.0649]]}}, "values": {"formation_energy_eV_per_atom": -1.089, "energy_above_hull_meV_per_atom": 128, "cohesive_energy_eV_per_atom": 4.04, "band_gap_eV": 0.0, "states_at_fermi_level_per_eV_per_atom": 0.37, "unenhanced_sommerfeld_coefficient_mJ_per_K2_per_mol_of_atoms": 0.86, "density_g_per_cm3": 4.33, "volume_Å3_per_atom": 31.05, "magnetic_order": "ferromagnetic", "kind_of_order_is_decided_in_this_method": true, "net_moment_μB_per_formula_unit": 3.0, "dimensions_of_bonding": 3, "is_polar": false, "nearest_neighbours_Å": {"Mn–P": 2.33, "Ba–P": 3.3}, "neighbours": {"Ba": "6 P at 3.30 to 3.45 Å and 1 Mn at 3.30 Å [BaP₆ octahedron, angles 67 to 102°]", "Mn": "4 P at 2.33 Å [MnP₄ tetrahedron, angles 106 to 116°]", "P": "1 Mn at 2.33 Å and 6 Ba at 3.30 to 3.45 Å"}, "lowest_mixture_of_other_formulas": [{"formula": "Ba5P4", "space_group": "Cmce", "share_of_atoms": 0.625, "formation_energy_eV_per_atom": -1.291, "structure_is_from": "the Materials Project"}, {"formula": "BaMn2P2", "space_group": "I4/mmm", "share_of_atoms": 0.278, "formation_energy_eV_per_atom": -1.059, "structure_is_from": "the Materials Project"}, {"formula": "Ba3P4", "space_group": "Fdd2", "share_of_atoms": 0.097, "formation_energy_eV_per_atom": -1.186, "structure_is_from": "the Materials Project"}], "energy_above_that_mixture_meV_per_atom": 128}, "notes_on_the_results": {"notes": ["Through its 6 P, Ba shares a face with 1 Mn, edges with 12 Ba, and corners with 6 Ba (Ba–P–Ba 160 to 162°) and 3 Mn. Through its 4 P, Mn shares faces with 4 Ba, and corners with 12 Ba.", "The formation energy is relative to bcc Ba, antiferromagnetic δ-Mn (lower in r²SCAN+rVV10 than its usual form) and black P (measured enthalpies usually start from red P or else from white P, which lies higher)."], "on_the_method": {"known_error": "On compounds with a large volume per atom in our tests, it missed measured formation enthalpies by 0.06 eV per atom and volumes by 1.7% on average. Its competing phases and elements may have used any of our builds. Put on one zero, their energies agreed within 0.13 meV per atom in nine of ten, but about one magnetic run in fifty ended in another state."}}, "run_times": {"relaxation_and_ground_state": ["The learned potential PET-OMat, first guess at the structure, which DFT may not use (18 atoms): 8 s on 4 vCPUs (AMD EPYC).", "r²SCAN+rVV10 single point (18 atoms, 16 k-points, spin-polarised): 18 s on 4 vCPUs (Intel Xeon).", "r²SCAN+rVV10 single point, 11 runs (spin-polarised): from 8 s (18 atoms, 72 k-points, light settings) to 5.0 min (72 atoms, 64 k-points) on 16 vCPUs, summing to 9.2 min.", "r²SCAN+rVV10 relaxation, 3 runs (spin-polarised): from 34 s (18 atoms, 72 k-points, 5 steps) to 4.1 min (72 atoms, 24 k-points, 5 steps) on 16 vCPUs (Intel Xeon), summing to 5.7 min.", "r²SCAN+rVV10 single point with band energies, 3 runs (18 atoms, 256 k-points, spin-polarised): from 24 s (bands at 66 k-points) to 42 s (bands at 17 k-points) on 16 vCPUs, summing to 1.7 min.", "Together these used 4.5 vCPU-hours."]}}